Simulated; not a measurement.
{"formula": "MoMn5", "space_group": "F-43m", "property": "optical response and colour of a metal", "method": {"name": "r²SCAN", "program": "dft", "known_error": "In our tests on 21 metals, its reflectance near 633 nm missed the measured one by 4 percentage points in the median, but by 19 to 28 in copper, TiN and AuAl₂, and in an earlier test by 38 in VN."}, "notes": ["The spectrum is that of independent particles, without local fields or spin–orbit coupling. The free electrons' damping isn't calculated, but taken as 0.1 eV. The transitions between bands are smeared by 0.1 eV, and their lifetimes, which would smooth peaks and dips, are left out.", "A reflectance is a flat surface's at normal incidence, and the colour is that of its mirror reflection in daylight. They and ε are means over polarisations. The film is free-standing and has that mean ε, and the sunlight is AM1.5G. The sphere is far smaller than the wavelength, and a value for a range is a mean over photon energy.", "These are the figures of the magnetic order that is given, and can change much with that order. The plasma energy and colour can be far off if the moments are false. Its magnetic order, with its orbitals, has less symmetry than the structure, and so adds to any difference between polarisations. Domains, or warmth, would average that part out.", "The lowest plasmon is taken as the first energy at which ε₁ rises through zero with an ε₂ under 2, or under 5 if that zero is sharp. The strongest peak of energy loss can lie far higher. Over 8 eV ε₁ often grazes zero, so the plasmon can be many eV wide, and another zero could have counted. Its energy hasn't been tested against measurement.", "The remaining notes are on the crystal's structure and ground state.", "r²SCAN can give a metal moments that are too large, or that the real one lacks, and can choose the wrong order.", "r²SCAN's large moments on Mn made several metals' volumes over 5% too large in our tests."], "caution": "The crystal's structure or ground state is in some doubt; see the notes after the results.", "structure": {"cell": {"a": 6.781}, "sites": [["Mo", "4a", 0, 0, 0], ["Mn", "4c", 0.25, 0.25, 0.25], ["Mn", "16e", 0.6232, 0.6232, 0.6232]], "relaxed_in": "r²SCAN", "starting_structure": "a calculated one from the Alexandria database"}, "values": {"unscreened_plasma_energy_of_free_electrons_eV": 2.59, "polarisation_of_plasmon_and_onset": "in the direction in which the crystal conducts best", "lowest_plasmon_eV": 10.38, "interband_onset_eV": null, "reflectance_percent": {"450 nm": 60, "550 nm": 63, "633 nm": 65, "650 nm": 65}, "permittivity_at_633_nm": {"ε1": -2.5, "ε2": 39}, "interband_ε2": {"0.5 eV": 79, "0.75 eV": 53, "1 eV": 55, "1.25 eV": 47, "1.5 eV": 46, "2 eV": 38, "3 eV": 22, "5 eV": 11}, "plasmonic_quality_−ε1/ε2_at_633_nm": 0.06, "colour_CIELAB": {"L*": 84, "a*": 1, "b*": 3, "C*": 3}, "sunlight_absorbed_by_an_opaque_piece_percent": 36, "daylight_through_a_10_nm_film_percent": 13, "width_of_hyperbolic_range_eV": null, "absorption_of_a_small_sphere_in_water_um2_per_um3": {"400 to 700 nm": 9.6, "700 to 1350 nm": 2.7}, "mean_interband_ε2_from_800_to_2500_nm": 53}, "ground_state": {"method": "r²SCAN", "program": "dft", "energy_above_hull_meV_per_atom": 145, "magnetic_order": "antiferromagnetic"}, "notes_on_the_results": {"notes": ["The free electrons' plasma energy is 2.59 eV (2.8 along b, 2.8 along a and 2.2 along c). The plasmon is given for light polarised in the direction in which the crystal conducts best. That polarisation's ε₁ first rises through zero at 0.26 eV, but with an ε₂ of 173 that is too damped to count as a plasmon. The lowest zero that is sharp, or has little loss, is the plasmon at 10.38 eV.", "For light polarised in the direction in which the crystal conducts best, the ε₂ of the transitions between bands is already over 1 at 0.3 eV, the lowest energy that is looked at, so no onset is given. A clear window, in which it stays under 1 just above the plasmon, is looked for only where the plasmon lies under 5 eV.", "At 633 nm, by axis, ε is −6.2 + 38i along a, −6.2 + 38i along b and 4.9 + 41i along c. Depending on the polarisation, the reflectance runs from 63 to 66%, a contrast of 3 points.", "The absorption of a small sphere of it in water has no strong, clear peak between 0.5 and 5 eV, but rises to 47 μm² per μm³ by 5 eV. The sphere's plasmon needs ε₁ near −3.5 and a small ε₂.", "From 1.71 eV to 2.59 eV, ε₁ is negative for one polarisation and positive for another, and that is the widest of several such stretches. But to count as hyperbolic it has to be larger in size than ε₂ in both, and no such range is 0.05 eV wide. Within that stretch it comes nearest at 1.93 eV, where ε is −5.7 + 39i along a and 6.5 + 42i along c.", "The order of its spins splits polarisations that the structure makes alike, so its contrast between polarisations and any hyperbolic range may owe something to that order, and aren't given as values.", "The remaining notes are on the crystal's structure and ground state.", "In its magnetic order, a distortion strains the crystal by up to 1.2% and shifts atoms by up to 0.04 Å, which is averaged out in the structure that is given."]}, "run_times": {"this_property": ["r²SCAN single point with independent-particle optics (12 atoms, 576 k-points, 201 bands, k·p interpolation between the k-points, spin-polarised): 2.1 min on 16 vCPUs (AMD EPYC)."]}}